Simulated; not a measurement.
{"formula": "Ce4Rh4Si3", "space_group": "C2/c", "property": "orbital make-up of the electronic states", "method": {"name": "r²SCAN, with Löwdin's projections of the states", "program": "our DFT code", "known_error": "In our tests on 61 crystals, our DFT code and VASP agreed within 0.05 eV on a centre and 1 point on a share nine times in ten, but another choice of orbitals often changes a share by 10 to 60% of itself, and typically moves a centre by 0.1 eV, or by 0.3 for an early metal's d and 0.7 for a metal's p."}, "notes": ["Our DFT code projects the states on free atoms' orbitals, made orthogonal by Löwdin's method, and our own script averages over energy, so counts and shares are approximate.", "A shell's centre is the mean energy of the middle 80% of its filled states, over all its element's atoms, and its marks are the means around their 10% and 90% points. Its count includes its share of the bonds, so a formally empty shell has one too.", "Energies are from the Fermi level, and states are counted down to −12 eV, or −17 for Ce 5d and Si 3p. A shell may have gaps between its marks, so its centre is a mean and needn't be a level. Weight in a distant band can pull a mark far out, and the centre too.", "Densities of states are of both spins, and are converged to about 5%, except beside narrow peaks and in dips. Those at the Fermi level are averaged over about 0.1 eV, so beside a steep edge they take in its tail.", "The rest of the states lies in shells that aren't named, such as most elements' outer s, or in no orbital, as between the atoms. Most metals' empty p shells aren't projected on, so their neighbours' counts and shares take in part of that weight.", "The d shell of Ce is wide enough to take in part of the neighbours' states, so its weight in the filled states and at the Fermi level can be too high.", "These states are calculated without spin–orbit coupling, which would split Ce 4f.", "The remaining notes are on the crystal's structure and ground state.", "r²SCAN leaves the 4f electron of trivalent Ce at the Fermi level, which can make an insulator a metal. A partly filled 4f shell has several states in r²SCAN, and a calculation can end in one that is up to 0.1 eV per atom above the lowest.", "r²SCAN can give a metal moments that are too large, or that the real one lacks, and can choose the wrong order."], "caution": "The crystal's structure or ground state is in some doubt; see the notes after the results.", "structure": {"cell": {"a": 20.477, "b": 5.753, "c": 7.945, "beta": 111.32}, "sites": [["Ce", "8f", 0.0652, 0.1453, 0.1698], ["Ce", "8f", 0.1707, 0.387, 0.903], ["Rh", "8f", 0.0621, 0.3628, 0.5213], ["Rh", "8f", 0.2178, 0.145, 0.3208], ["Si", "4e", 0, 0.6337, 0.25], ["Si", "8f", 0.1741, 0.1208, 0.5678]], "relaxed_in": "r²SCAN", "starting_structure": "a calculated one from the Materials Project"}, "values": {"filled_shells": {"Ce 5d": {"electrons_per_atom": 2.2, "centre_eV": -2.62, "lower_mark_eV": -6.1, "upper_mark_eV": -0.5}, "Ce 4f": {"electrons_per_atom": 1.1, "centre_eV": -0.53, "lower_mark_eV": -2.6, "upper_mark_eV": -0.1}, "Rh 4d": {"electrons_per_atom": 8.3, "centre_eV": -2.91, "lower_mark_eV": -4.4, "upper_mark_eV": -1.6}, "Si 3p": {"electrons_per_atom": 2.8, "centre_eV": -2.97, "lower_mark_eV": -4.8, "upper_mark_eV": -0.7}}, "states_at_the_fermi_level_per_eV_per_atom": 0.87, "mean_states_per_eV_per_atom_in_ranges_from_the_fermi_level": {"−1.5 to 0 eV": 0.75, "−0.3 to 0 eV": 1.26, "0 to 0.3 eV": 0.71, "0 to 1.5 eV": 2.55}, "shares_at_the_fermi_level_percent": {"Ce 4f": 60, "Ce 5d": 16, "Rh 4d": 11, "Si 3p": 8, "the rest": 5}, "states_at_the_fermi_level_per_eV_per_atom_of_its_element": {"Ce 5d": 0.39, "Ce 4f": 1.43, "Rh 4d": 0.25, "Si 3p": 0.27}}, "ground_state": {"method": "r²SCAN", "program": "our DFT code", "energy_above_hull_meV_per_atom": 0, "magnetic_order": "ferromagnetic", "kind_of_order_is_decided_in_this_method": false}, "notes_on_the_results": {"notes": ["Within 1.5 eV of the Fermi level the density of states, per eV and atom and averaged over about 0.1 eV, is highest (5.72) at +1.45 eV. Within 1.5 eV of the Fermi level it is lowest (0.56) at the lower end of that range.", "The remaining notes are on the crystal's structure and ground state.", "The magnetic order is undecided, since the lowest states are too close to rank with confidence."]}, "run_times": {"this_property": ["Our DFT code, r²SCAN single point with density of states (22 atoms, 245 k-points, 1,296-point k-mesh for the density of states, spin-polarised): 13 min on 32 vCPUs (Intel Xeon)."]}}